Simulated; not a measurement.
{"formula": "C10H20Cl2CuN4O10", "space_group": "P-1", "property": "orbital make-up of the electronic states", "method": {"name": "r²SCAN+rVV10, with Löwdin's projections of the states", "program": "our DFT code", "known_error": "In our tests on 61 crystals, our DFT code and VASP agreed within 0.05 eV on a centre and 1 point on a share nine times in ten, but another choice of orbitals often changes a share by 10 to 60% of itself, and typically moves a centre by 0.1 eV, or by 0.3 for an early metal's d and 0.7 for a metal's p."}, "notes": ["Our DFT code projects the states on free atoms' orbitals, made orthogonal by Löwdin's method, and our own script averages over energy, so counts and shares are approximate.", "A shell's centre is the mean energy of the middle 80% of its filled states, over all its element's atoms, and its marks are the means around their 10% and 90% points. Its count includes its share of the bonds, so a formally empty shell has one too.", "Energies are from the valence-band top, and states are counted down to −12 eV. A shell may have gaps between its marks, so its centre is a mean and needn't be a level. Weight in a distant band can pull a mark far out, and the centre too.", "The shares of the highest filled and the lowest empty state are means over any states that are degenerate with them. Those within 0.3 eV can differ, since a flatter band nearby can outweigh that state.", "The rest of the states lies in shells that aren't named, such as most elements' outer s, or in no orbital, as between the atoms. Most metals' empty p shells aren't projected on, so their neighbours' counts and shares take in part of that weight.", "The remaining notes are on the crystal's structure and ground state.", "r²SCAN binds monovalent Cu in oxides too weakly against divalent Cu and the metal, by about 0.1 eV for each Cu atom in our test against measurement. So it makes Cu₂O unstable against CuO and Cu, though the real one is stable.", "Without a U, the gap in r²SCAN+rVV10 of a compound with moments on an open d shell can be several times too narrow.", "r²SCAN+rVV10 can choose the wrong magnetic order, or give one to a crystal that really has none."], "caution": "Some of these results are doubtful; see the notes after them.", "structure": {"cell": {"a": 6.734, "b": 8.092, "c": 8.85, "alpha": 102.72, "beta": 110.32, "gamma": 97.95}, "sites": [["N", "2i", 0.0452, 0.2134, 0.934], ["N", "2i", 0.0984, 0.6702, 0.2915], ["H", "2i", 0.1125, 0.294, 0.4356], ["H", "2i", 0.1721, 0.8027, 0.8453], ["H", "2i", 0.1966, 0.1244, 0.4126], ["H", "2i", 0.228, 0.5878, 0.5026], ["H", "2i", 0.2776, 1.0011, 0.8632], ["H", "2i", 0.2653, 0.8175, 0.5426], ["H", "2i", 0.3053, 0.1678, 0.686], ["H", "2i", 0.3546, 0.6115, 1.0135], ["H", "2i", 0.4258, 0.7086, 0.4508], ["H", "2i", 0.5074, 0.0932, 0.7585], ["Cu", "1a", 0, 0, 0], ["C", "2i", 0.0633, 0.4837, 0.7875], ["C", "2i", 0.108, 0.804, 0.2198], ["C", "2i", 0.206, 0.3578, 0.0101], ["C", "2i", 0.2239, 0.4955, 0.9468], ["C", "2i", 0.2664, 0.6977, 0.4581], ["O", "2i", 0.0604, 0.6023, 0.7176], ["O", "2i", 0.1748, 0.214, 0.4949], ["O", "2i", 0.218, 0.9244, 0.9194], ["O", "2i", 0.2561, 0.9397, 0.2945], ["O", "2i", 0.3887, 0.1323, 0.7836], ["Cl", "2i", 0.3956, 0.3607, 0.2013]], "relaxed_in": "r²SCAN+rVV10", "starting_structure": "a measured one from the Crystallography Open Database"}, "values": {"filled_shells": {"N 2p": {"electrons_per_atom": 3.5, "centre_eV": -5.29, "lower_mark_eV": -11.0, "upper_mark_eV": -0.9}, "H 1s": {"electrons_per_atom": 0.5, "centre_eV": -6.16, "lower_mark_eV": -8.6, "upper_mark_eV": -3.4}, "Cu 3d": {"electrons_per_atom": 9.3, "centre_eV": -2.04, "lower_mark_eV": -4.5, "upper_mark_eV": -0.7}, "C 2p": {"electrons_per_atom": 2.4, "centre_eV": -5.55, "lower_mark_eV": -9.6, "upper_mark_eV": -1.6}, "O 2p": {"electrons_per_atom": 4.9, "centre_eV": -3.74, "lower_mark_eV": -7.8, "upper_mark_eV": -1.1}, "Cl 3p": {"electrons_per_atom": 5.0, "centre_eV": -3.29, "lower_mark_eV": -6.7, "upper_mark_eV": -1.7}}, "shares_within_0.3_eV_of_the_valence_band_top_percent": {"C 2p": 36, "O 2p": 28, "N 2p": 19, "Cu 3d": 10, "Cl 3p": 3, "H 1s": 1, "the rest": 3}, "shares_within_0.3_eV_of_the_conduction_band_bottom_percent": {"Cu 3d": 61, "O 2p": 15, "N 2p": 11, "C 2p": 2, "H 1s": 1, "Cl 3p": 1, "the rest": 9}, "shares_of_the_highest_filled_state_percent": {"O 2p": 30, "Cu 3d": 26, "N 2p": 23, "C 2p": 14, "Cl 3p": 1, "H 1s": 1, "the rest": 6}, "shares_of_the_lowest_empty_state_percent": {"Cu 3d": 62, "O 2p": 14, "N 2p": 11, "C 2p": 2, "H 1s": 1, "Cl 3p": 1, "the rest": 9}, "other_spins_edge_below_the_valence_band_top_eV": 0.04, "other_spins_edge_above_the_conduction_band_bottom_eV": 1.75, "top_and_bottom_have_opposite_spins": true}, "ground_state": {"method": "r²SCAN+rVV10", "program": "our DFT code", "energy_above_hull_meV_per_atom": 168, "magnetic_order": "ferromagnetic", "kind_of_order_is_decided_in_this_method": false}, "notes_on_the_results": {"notes": ["What a shell has below the lowest energy that is counted, as in the 2s bands of N, O and F, is left out, so its count can be short. That limit may run through a band here, so the marks and centres of N 2p may depend on it.", "The remaining notes are on the crystal's structure and ground state.", "Its volume ends 8% smaller than in the measured structure from which it began. The calculation leaves out thermal and zero-point expansion.", "The magnetic order is undecided, since the lowest states are too close to rank with confidence.", "The gap depends on the order: in r²SCAN+rVV10 and on the same k-points, another state, with opposed spins and no net moment, has a gap that is 0.08 eV wider."]}, "run_times": {"this_property": ["Our DFT code, r²SCAN+rVV10 single point with density of states (47 atoms, 4×4×4 k-mesh, 504-point k-mesh for the density of states, spin-polarised): 5.5 min on 16 vCPUs (AMD EPYC)."]}}